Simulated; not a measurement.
{"formula": "Nb3Al", "space_group": "Pm-3n", "property": "the elastic constants, and the bulk, shear and Young's moduli, in a hybrid", "method": {"name": "small strains in a hybrid, starting from the crystal as relaxed in B3LYP", "program": "dft", "run_in": "B3LYP", "as_run": ["There are no elastic constants in B3LYP. A strained cell's energy doesn't fit a stress that is linear in the strain, as happens near an instability. That was in r²SCAN at B3LYP's lattice, where the cells are first relaxed, so none was run in B3LYP."], "in_general": "The crystal is strained slightly along each independent direction, in the hybrid that relaxed it and its own magnetic order. Each cell's atoms are relaxed on a coarse k-mesh, and r²SCAN's change of stress on a fine one corrects for that, except in a magnetic or correlated insulator, or where a strain nearly closes r²SCAN's gap. The moduli are Hill's means at 0 K. The DFT code relaxes the crystal and each strained cell's atoms, and gives the stresses. Our own scripts combine them and fit the constants."}, "structure": {"cell": {"a": 5.208}, "sites": [["Nb", "6c", 0.25, 0, 0.5], ["Al", "2a", 0, 0, 0]], "relaxed_in": "B3LYP", "starting_structure": "a calculated one from the Materials Project"}, "values": {"bulk_modulus_in_GPa": null, "shear_modulus_in_GPa": null, "Young's_modulus_in_GPa": null}, "notes_on_the_results": {"notes": ["There are no elastic constants in B3LYP. A strained cell's energy doesn't fit a stress that is linear in the strain, as happens near an instability. That was in r²SCAN at B3LYP's lattice, where the cells are first relaxed, so none was run in B3LYP."]}, "run_times": {"this_calculation": ["r²SCAN relaxation in a fixed cell for the elastic constants, 3 runs (8 atoms, 13×13×13 k-mesh): from 7 s (1 step) to 91 s (6 steps) on 16 vCPUs, summing to 3.0 min."]}}